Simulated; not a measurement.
{"material": "La₀.₅Bi₀.₅YO₃/BaZr₀.₂₅Sn₀.₇₅O₃ on BaZr₀.₂₅Sn₀.₇₅O₃(001)", "family": "junctions of perovskite oxides", "design": {"substrate": "BaZr0.25Sn0.75O3", "face": "001", "first": "La0.5Bi0.5YO3", "second": "BaZr0.25Sn0.75O3"}, "junction": "La₀.₅Bi₀.₅YO₃/BaZr₀.₂₅Sn₀.₇₅O₃ on BaZr₀.₂₅Sn₀.₇₅O₃(001)", "structure": "perovskite", "substrate": "BaZr₀.₂₅Sn₀.₇₅O₃", "face": "(001)", "method": {"program": "dft", "version": "0.2.0 for most permittivities and relaxations of superlattices", "settings": "PAW at 520 eV. Each layer is relaxed in r²SCAN as a strained bulk crystal. Its band edges are those of a dielectric-dependent hybrid, which is PBE0 with its share of exact exchange set once to the inverse of the layer's electronic permittivity in r²SCAN. r²SCAN adds the shifts from a finer k-mesh and from spin–orbit coupling. The potentials at the atoms of an r²SCAN superlattice line up the two layers, whose middles are held while the interfaces relax, and the barriers are the mean of its two interfaces'."}, "check_against_measurements": {"summary": "The barrier for holes was compared with five measured junctions (Schafranek et al., 2011; Treske et al., 2015; Baniecki et al., 2017; Kim et al., 2019; Hoffmann et al., 2026), which are too few for a verdict. Two of the five are photoemission values that their authors think 0.3 and 0.4 eV too small, and two more junctions were left out since laboratories disagree. Its mean error was 0.58 eV in a value, more than the measured values' mean size of 0.34 eV, and 0.43 eV in a change between two junctions, which beats predicting no change (0.73 eV) only through one of the five. Two barriers calculated as 1.1 eV were measured as 0.16 and 0.30 eV, and one calculated as −0.54 eV as 0.15 eV. HSE06, which hadn't been chosen beforehand, did better on the same five, with 0.37 eV in a value and 0.16 eV in a change. The barrier for electrons did worse than predicting no change, with a mean error of 1.2 eV on six junctions, whose values were derived from valence offsets and gaps, or from tunnelling fits that their authors call underestimates (Kim et al., 2017 and 2019; Cho et al., 2021). Alloys and the gaps are unchecked.", "properties": {"barrier for holes": {"bar": "missed, with too few cases, an error in a change of 0.43 eV, against a bar of 0.35 and 0.73 for predicting no change, and an error in a value of 0.58 eV, against a bar of 0.17", "least_change_taken_as_resolved": "0.75 eV"}}, "failed": {"barrier for electrons": "an error in a change of 0.83 eV, against a bar of 0.13 and 0.27 for predicting no change"}}, "warnings": "An alloy is one small ordered cell, the interfaces are undoped, and the atoms don't vibrate. Whether a layer could be grown, or would relax its strain, separate or take another structure, is untested. Each bulk layer keeps a centre of inversion, so a ferroelectric is calculated unpolarised. The superlattice's free planes can polarise. In five junctions with a titanate, barring their moves in the plane changed the r²SCAN line-up by up to 0.05 eV. Relaxed in the DFT code's r²SCAN, eleven alloys' lattice constants lay from 0.1% below to 0.8% above the interpolated ones, so an alloy's strains can be out by that much. Two B cations in equal amounts are in rock-salt order, whose gap may be far from a random alloy's. The layers share an AO plane at one interface and a BO₂ plane at the other, and the barriers are the mean of the two. Those planes leave no charge even where the cations' valences differ, so any electron gas is left out.", "definitions": "The barrier for electrons is the second layer's conduction edge less the first's, and that for holes is the first's valence edge less the second's. Of the four methods, the last is the result, and the only one that the check against measurements speaks of. The substrate only sets the lattice in the plane. Strain is positive under tension, against a lattice that in an alloy is interpolated linearly between calculated ones.", "barriers_from_the_first_layer_into_the_second_eV": {"r²SCAN": {"electrons": -1.695, "holes": 1.206}, "HSE06": {"electrons": -1.762, "holes": 1.532}, "dielectric-dependent hybrid": {"electrons": -1.714, "holes": 1.633}, "that hybrid with spin–orbit coupling": {"electrons": -1.022, "holes": 1.625}}, "calculated_alignment": "staggered (type II)", "layers": [{"material": "La₀.₅Bi₀.₅YO₃", "is_an_ordered_model_of_an_alloy": true, "strains_along_the_cell_vectors_in_the_plane_percent": [-1.97, -1.97], "principal_strains_in_the_plane_percent": [-1.97, -1.97], "strain_along_the_growth_percent": 2.21, "mean_bonds_A": {"Y–O": 2.259}, "mean_B_O_B_angles_degrees": {"in the plane": 136.8, "across the plane": 138.5}, "electronic_permittivity_r2scan": 4.76, "share_of_exact_exchange": 0.21, "orbitals_of_the_edges_r2scan": {"valence": {"O 2p": 0.82, "La 4f": 0.009, "Bi 6s": 0.151, "Bi 6p": 0.007}, "conduction": {"O 2s": 0.084, "O 2p": 0.168, "Y 5s": 0.028, "Y 4d": 0.161, "La 5d": 0.039, "La 4f": 0.036, "Bi 6p": 0.475}}, "gap_eV": {"r²SCAN": 3.603, "HSE06": 4.295, "dielectric-dependent hybrid": 4.726, "that hybrid with spin–orbit coupling": 4.043}, "structure_before_relaxing_A": {"symbols": ["O", "O", "O", "O", "O", "O", "O", "O", "O", "O", "O", "O", "Y", "Y", "Y", "Y", "La", "Bi", "La", "Bi"], "cell": [[5.868, 0.0, 0.0], [0.0, 5.868, 0.0], [0.0, 0.0, 8.566727]], "positions": [[1.3203, 1.6137, -0.21418], [4.2543, 1.3203, 0.21418], [1.6137, 4.5477, -0.21418], [4.5477, 4.2543, 0.21418], [0.293383, 0.0, 2.141682], [2.640617, 2.934, 2.141682], [1.3203, 1.6137, 4.497544], [4.2543, 1.3203, 4.069183], [1.6137, 4.5477, 4.497544], [4.5477, 4.2543, 4.069183], [-0.293383, 0.0, 6.425045], [3.227383, 2.934, 6.425045], [0.0, 0.0, 0.0], [2.934, 2.934, 0.0], [0.0, 0.0, 4.283363], [2.934, 2.934, 4.283363], [2.934, 0.0, 2.141682], [0.0, 2.934, 2.141682], [2.934, 0.0, 6.425045], [0.0, 2.934, 6.425045]]}, "structure_after_relaxing_A": {"symbols": ["O", "O", "O", "O", "O", "O", "O", "O", "O", "O", "O", "O", "Y", "Y", "Y", "Y", "La", "Bi", "La", "Bi"], "cell": [[5.868, 0.0, 0.0], [0.0, 5.868, 0.0], [0.0, 0.0, 8.652214]], "positions": [[1.094343, 1.839127, 7.96465], [3.956692, 1.047668, 0.480367], [1.911308, 4.820332, 8.171848], [4.773657, 4.028873, 0.687564], [0.721025, 0.25618, 2.163054], [2.108473, 3.222358, 2.163054], [1.094343, 1.839127, 5.013672], [3.956692, 1.047668, 3.845741], [1.911308, 4.820332, 4.806474], [4.773657, 4.028873, 3.638543], [5.146975, -0.25618, 6.489161], [3.759527, 2.645642, 6.489161], [0.0, -0.0, 0.0], [2.934, 2.934, 0.0], [0.0, -0.0, 4.326107], [2.934, 2.934, 4.326107], [2.983424, -0.251978, 2.163054], [-0.085174, 2.760909, 2.163054], [2.884576, 0.251978, 6.489161], [0.085174, 3.107091, 6.489161]]}}, {"material": "BaZr₀.₂₅Sn₀.₇₅O₃", "is_an_ordered_model_of_an_alloy": true, "strains_along_the_cell_vectors_in_the_plane_percent": [0.0, 0.0], "principal_strains_in_the_plane_percent": [0.0, 0.0], "strain_along_the_growth_percent": -0.03, "mean_bonds_A": {"Zr–O": 2.091, "Sn–O": 2.069}, "mean_B_O_B_angles_degrees": {"in the plane": 180.0, "across the plane": 180.0}, "electronic_permittivity_r2scan": 4.28, "share_of_exact_exchange": 0.234, "orbitals_of_the_edges_r2scan": {"valence": {"O 2p": 1.0}, "conduction": {"O 2s": 0.209, "O 2p": 0.183, "Zr 5s": 0.028, "Zr 4d": 0.007, "Sn 5s": 0.5, "Ba 5s": 0.009, "Ba 6s": 0.058}}, "gap_eV": {"r²SCAN": 3.115, "HSE06": 4.066, "dielectric-dependent hybrid": 4.645, "that hybrid with spin–orbit coupling": 4.646}, "structure_before_relaxing_A": {"symbols": ["O", "O", "O", "O", "O", "O", "O", "O", "O", "O", "O", "O", "Zr", "Sn", "Sn", "Sn", "Ba", "Ba", "Ba", "Ba"], "cell": [[5.868, 0.0, 0.0], [0.0, 5.868, 0.0], [0.0, 0.0, 8.299]], "positions": [[1.3203, 1.6137, -0.207465], [4.2543, 1.3203, 0.207465], [1.6137, 4.5477, -0.207465], [4.5477, 4.2543, 0.207465], [0.293414, 0.0, 2.07475], [2.640586, 2.934, 2.07475], [1.3203, 1.6137, 4.356965], [4.2543, 1.3203, 3.942035], [1.6137, 4.5477, 4.356965], [4.5477, 4.2543, 3.942035], [-0.293414, 0.0, 6.22425], [3.227414, 2.934, 6.22425], [0.0, 0.0, 0.0], [2.934, 2.934, 0.0], [0.0, 0.0, 4.1495], [2.934, 2.934, 4.1495], [2.934, 0.0, 2.07475], [0.0, 2.934, 2.07475], [2.934, 0.0, 6.22425], [0.0, 2.934, 6.22425]]}, "structure_after_relaxing_A": {"symbols": ["O", "O", "O", "O", "O", "O", "O", "O", "O", "O", "O", "O", "Zr", "Sn", "Sn", "Sn", "Ba", "Ba", "Ba", "Ba"], "cell": [[5.868, 0.0, 0.0], [0.0, 5.868, 0.0], [-2.6e-05, -2.3e-05, 8.296614]], "positions": [[1.477197, 1.477112, 8.296171], [4.390861, 1.477228, 0.000635], [1.477113, 4.390749, 8.295979], [4.390777, 4.390864, 0.000443], [0.000749, -0.000104, 2.096222], [2.932994, 2.934155, 2.085956], [1.46819, 1.468084, 4.148935], [4.399895, 1.468196, 4.147519], [1.468079, 4.399781, 4.149096], [4.399785, 4.399893, 4.147679], [5.867226, 8.1e-05, 6.200393], [2.934981, 2.933822, 6.210659], [-0.0, 0.0, 0.0], [2.934, 2.934, 0.0], [-1.3e-05, -1.2e-05, 4.148307], [2.933987, 2.933988, 4.148307], [2.933842, -2.5e-05, 2.09527], [2.8e-05, 2.934008, 2.095267], [2.934132, 2e-06, 6.201344], [-5.3e-05, 2.933969, 6.201347]]}}], "superlattice": {"thicknesses_A": {"BaZr₀.₂₅Sn₀.₇₅O₃": 22.8, "La₀.₅Bi₀.₅YO₃": 28.1}, "atoms_held": [1, 3, 6, 8, 11, 14, 17, 20, 23, 26, 29, 31, 34, 36, 39, 42, 45, 48, 51, 53, 56, 59, 63, 66, 70, 73, 76, 79, 82, 85, 89, 92, 95, 98, 102, 105, 108, 111, 115, 118], "structure_before_relaxing_A": {"symbols": ["O", "O", "O", "O", "O", "O", "O", "O", "O", "O", "O", "O", "O", "O", "O", "O", "O", "O", "O", "O", "O", "O", "O", "O", "O", "O", "O", "O", "O", "O", "O", "O", "O", "Zr", "Zr", "Zr", "Sn", "Sn", "Sn", "Sn", "Sn", "Sn", "Sn", "Sn", "Ba", "Ba", "Ba", "Ba", "Ba", "Ba", "Ba", "Ba", "Ba", "Ba", "Ba", "O", "O", "O", "O", "O", "O", "O", "O", "O", "O", "O", "O", "O", "O", "O", "O", "O", "O", "O", "O", "O", "O", "O", "O", "O", "O", "O", "O", "O", "O", "O", "O", "O", "O", "O", "O", "O", "O", "O", "Y", "Y", "Y", "Y", "Y", "Y", "Y", "Y", "Y", "Y", "Y", "Y", "Y", "La", "La", "La", "Bi", "Bi", "Bi", "La", "La", "La", "La", "Bi", "Bi", "Bi"], "cell": [[5.868, 0.0, 0.0], [0.0, 5.868, 0.0], [-7.1e-05, -6.3e-05, 50.935384]], "positions": [[1.477151, 1.477072, 50.934941], [1.477197, 1.477112, 8.296171], [1.477171, 1.477089, 16.592785], [4.390835, 1.477205, 8.297249], [4.390809, 1.477182, 16.593863], [1.477067, 4.390709, 50.934749], [1.477113, 4.390749, 8.295979], [1.477087, 4.390726, 16.592593], [4.390751, 4.390841, 8.297057], [4.390725, 4.390818, 16.593671], [0.000749, 5.867896, 2.096222], [0.000723, 5.867873, 10.392836], [0.000697, 5.86785, 18.68945], [2.932994, 2.934155, 2.085956], [2.932968, 2.934132, 10.38257], [2.932942, 2.934109, 18.679184], [1.46819, 1.468084, 4.148935], [1.468164, 1.468061, 12.445549], [1.468138, 1.468038, 20.742163], [4.399895, 1.468196, 4.147519], [4.399869, 1.468173, 12.444133], [4.399843, 1.46815, 20.740747], [1.468079, 4.399781, 4.149096], [1.468053, 4.399758, 12.44571], [1.468027, 4.399735, 20.742324], [4.399785, 4.399893, 4.147679], [4.399759, 4.39987, 12.444293], [4.399733, 4.399847, 20.740907], [5.867226, 8.1e-05, 6.200393], [5.8672, 5.8e-05, 14.497007], [2.934981, 2.933822, 6.210659], [2.934955, 2.933799, 14.507273], [2.934929, 2.933776, 22.803887], [-0.0, 0.0, -0.0], [5.867974, 5.867977, 8.296614], [5.867948, 5.867954, 16.593228], [2.933974, 2.933977, 8.296614], [2.933948, 2.933954, 16.593228], [5.867987, 5.867988, 4.148307], [5.867961, 5.867965, 12.444921], [5.867935, 5.867942, 20.741535], [2.933987, 2.933988, 4.148307], [2.933961, 2.933965, 12.444921], [2.933935, 2.933942, 20.741535], [2.933842, 5.867975, 2.09527], [2.933816, 5.867952, 10.391884], [2.93379, 5.867929, 18.688498], [2.8e-05, 2.934008, 2.095267], [2e-06, 2.933985, 10.391881], [-2.4e-05, 2.933962, 18.688495], [2.934132, 2e-06, 6.201344], [2.934106, 5.867979, 14.497958], [5.867947, 2.933969, 6.201347], [5.867921, 2.933946, 14.497961], [5.867895, 2.933923, 22.794575], [1.094272, 1.839064, 24.291178], [1.094272, 1.839064, 32.943392], [1.094272, 1.839064, 41.595606], [3.95662, 1.047605, 25.459109], [3.956621, 1.047605, 34.111323], [3.95662, 1.047605, 42.763537], [3.956692, 1.047668, 0.480367], [1.911237, 4.820269, 24.498376], [1.911236, 4.820269, 33.15059], [1.911236, 4.820269, 41.802804], [4.773586, 4.02881, 25.666306], [4.773586, 4.02881, 34.31852], [4.773586, 4.02881, 42.970734], [4.773657, 4.028873, 0.687564], [0.720954, 0.256117, 27.141796], [0.720954, 0.256117, 35.79401], [0.720954, 0.256117, 44.446224], [2.108402, 3.222295, 27.141796], [2.108402, 3.222295, 35.79401], [2.108402, 3.222295, 44.446224], [1.094272, 1.839064, 29.992414], [1.094272, 1.839064, 38.644628], [1.094272, 1.839064, 47.296842], [3.95662, 1.047605, 28.824483], [3.956621, 1.047605, 37.476697], [3.95662, 1.047605, 46.128911], [1.911237, 4.820269, 29.785216], [1.911236, 4.820269, 38.43743], [1.911236, 4.820269, 47.089644], [4.773586, 4.02881, 28.617285], [4.773586, 4.02881, 37.269499], [4.773586, 4.02881, 45.921713], [5.146904, 5.611757, 22.815689], [5.146904, 5.611757, 31.467903], [5.146904, 5.611757, 40.120117], [5.146904, 5.611757, 48.772331], [3.759456, 2.645579, 31.467903], [3.759456, 2.645579, 40.120117], [3.759456, 2.645579, 48.772331], [5.867929, 5.867937, 24.978742], [5.867929, 5.867937, 33.630956], [5.867929, 5.867937, 42.28317], [2.933929, 2.933937, 24.978742], [2.933929, 2.933937, 33.630956], [2.933929, 2.933937, 42.28317], [2.934, 2.934, -0.0], [5.867929, 5.867937, 29.304849], [5.867929, 5.867937, 37.957063], [5.867929, 5.867937, 46.609277], [2.933929, 2.933937, 29.304849], [2.933929, 2.933937, 37.957063], [2.933929, 2.933937, 46.609277], [2.983352, 5.615959, 27.141796], [2.983352, 5.615959, 35.79401], [2.983352, 5.615959, 44.446224], [5.782755, 2.760846, 27.141796], [5.782754, 2.760846, 35.79401], [5.782754, 2.760846, 44.446224], [2.884505, 0.251915, 22.815689], [2.884505, 0.251915, 31.467903], [2.884505, 0.251915, 40.120117], [2.884505, 0.251915, 48.772331], [0.085103, 3.107028, 31.467903], [0.085103, 3.107028, 40.120117], [0.085103, 3.107028, 48.772331]]}, "structure_after_relaxing_A": {"symbols": ["O", "O", "O", "O", "O", "O", "O", "O", "O", "O", "O", "O", "O", "O", "O", "O", "O", "O", "O", "O", "O", "O", "O", "O", "O", "O", "O", "O", "O", "O", "O", "O", "O", "Zr", "Zr", "Zr", "Sn", "Sn", "Sn", "Sn", "Sn", "Sn", "Sn", "Sn", "Ba", "Ba", "Ba", "Ba", "Ba", "Ba", "Ba", "Ba", "Ba", "Ba", "Ba", "O", "O", "O", "O", "O", "O", "O", "O", "O", "O", "O", "O", "O", "O", "O", "O", "O", "O", "O", "O", "O", "O", "O", "O", "O", "O", "O", "O", "O", "O", "O", "O", "O", "O", "O", "O", "O", "O", "O", "Y", "Y", "Y", "Y", "Y", "Y", "Y", "Y", "Y", "Y", "Y", "Y", "Y", "La", "La", "La", "Bi", "Bi", "Bi", "La", "La", "La", "La", "Bi", "Bi", "Bi"], "cell": [[5.868, 0.0, 0.0], [0.0, 5.868, 0.0], [-7.1e-05, -6.3e-05, 50.935384]], "positions": [[1.074085, 1.744401, 50.403008], [1.477197, 1.477112, 8.296171], [1.457941, 1.487267, 16.579794], [4.390835, 1.477205, 8.297249], [4.376917, 1.474572, 16.643227], [1.754906, 4.813933, 50.487119], [1.477113, 4.390749, 8.295979], [1.475082, 4.399141, 16.543607], [4.390751, 4.390841, 8.297057], [4.389582, 4.382708, 16.620594], [0.129191, 5.888857, 2.050335], [0.000723, 5.867873, 10.392836], [0.085935, 5.813894, 18.695049], [2.808979, 2.942785, 2.128287], [2.932968, 2.934132, 10.38257], [2.800082, 2.97452, 18.683343], [1.494247, 1.419378, 4.2255], [1.468164, 1.468061, 12.445549], [1.528223, 1.384816, 20.866416], [4.41888, 1.469921, 4.118276], [4.399869, 1.468173, 12.444133], [4.436791, 1.512724, 20.530064], [1.427031, 4.360118, 4.225993], [1.468053, 4.399758, 12.44571], [1.465157, 4.407755, 20.920767], [4.385214, 4.409525, 4.109727], [4.399759, 4.39987, 12.444293], [4.300952, 4.47808, 20.709976], [5.831723, -0.005055, 6.206451], [5.8672, 5.8e-05, 14.497007], [2.971343, 2.931503, 6.215046], [2.934955, 2.933799, 14.507273], [3.120061, 2.662425, 22.751094], [-0.094507, -0.003972, -0.123721], [5.867974, 5.867977, 8.296614], [5.871638, 5.86433, 16.593639], [2.933974, 2.933977, 8.296614], [2.919272, 2.937106, 16.592208], [5.874871, 5.855273, 4.137426], [5.867961, 5.867965, 12.444921], [5.847022, 5.877669, 20.750883], [2.921083, 2.922158, 4.16003], [2.933961, 2.933965, 12.444921], [2.937267, 2.933663, 20.740271], [2.917893, 5.842961, 2.158988], [2.933816, 5.867952, 10.391884], [2.923071, 5.871249, 18.684182], [-0.00038, 2.894492, 2.174271], [2e-06, 2.933985, 10.391881], [-0.013968, 2.941763, 18.66764], [2.937198, -0.007805, 6.20896], [2.934106, 5.867979, 14.497958], [5.863065, 2.926889, 6.211106], [5.867921, 2.933946, 14.497961], [5.878927, 3.002573, 22.784822], [0.896623, 2.008549, 24.903837], [1.094272, 1.839064, 32.943392], [1.101819, 1.840861, 41.590989], [3.890696, 0.95962, 25.135797], [3.956621, 1.047605, 34.111323], [3.98312, 1.075052, 42.789349], [4.039137, 1.017912, 0.082632], [1.916163, 4.840383, 24.349194], [1.911236, 4.820269, 33.15059], [1.921873, 4.831817, 41.809043], [4.741683, 4.040053, 25.567454], [4.773586, 4.02881, 34.31852], [4.766487, 4.047965, 42.971767], [4.902281, 4.009072, 0.067527], [0.745672, 0.214939, 27.159076], [0.720954, 0.256117, 35.79401], [0.745067, 0.267064, 44.442117], [2.137509, 3.289316, 27.151056], [2.108402, 3.222295, 35.79401], [2.089496, 3.233587, 44.431867], [1.11605, 1.829435, 29.991014], [1.094272, 1.839064, 38.644628], [1.165294, 1.785762, 47.38903], [3.949314, 1.055953, 28.776903], [3.956621, 1.047605, 37.476697], [3.975676, 1.049373, 46.145256], [1.878431, 4.792334, 29.833618], [1.911236, 4.820269, 38.43743], [1.931437, 4.829501, 47.085488], [4.70457, 4.107465, 28.526342], [4.773586, 4.02881, 37.269499], [4.770645, 4.047815, 45.91709], [5.486773, 5.917585, 22.755936], [5.137815, 5.617598, 31.468199], [5.146904, 5.611757, 40.120117], [5.25209, 5.649962, 48.782763], [3.775301, 2.644912, 31.464572], [3.759456, 2.645579, 40.120117], [3.717705, 2.683776, 48.702651], [5.943985, 5.864377, 25.036839], [5.867929, 5.867937, 33.630956], [5.878781, 5.876865, 42.282516], [2.866554, 2.912626, 25.004515], [2.933929, 2.933937, 33.630956], [2.929387, 2.938506, 42.280609], [2.978518, 2.978984, -0.079661], [5.863881, 5.85611, 29.305851], [5.867929, 5.867937, 37.957063], [5.908332, 5.890873, 46.584472], [2.977368, 2.957133, 29.309532], [2.933929, 2.933937, 37.957063], [2.897316, 2.929856, 46.584174], [3.061555, 5.616716, 27.121967], [2.983352, 5.615959, 35.79401], [3.007258, 5.61736, 44.452276], [5.8797, 2.738148, 27.007052], [5.782754, 2.760846, 35.79401], [5.758457, 2.777046, 44.440227], [3.032731, 0.130637, 22.772828], [2.877285, 0.257831, 31.466811], [2.884505, 0.251915, 40.120117], [2.871395, 0.27686, 48.749724], [0.115229, 3.105911, 31.452939], [0.085103, 3.107028, 40.120117], [0.013496, 3.130684, 48.892332]]}}, "run_times": ["r²SCAN relaxation of a strained layer in the DFT code, 4 runs (20 atoms): 58 to 99 s each on 16 vCPUs (Intel Xeon).", "r²SCAN bands and permittivity of a strained layer in the DFT code, 2 runs (20 atoms): 158 to 315 s each on 16 vCPUs (Intel Xeon).", "r²SCAN, HSE06, dielectric-dependent hybrid and spin–orbit levels of a strained layer in the DFT code, 2 runs (20 atoms): 163 to 437 s each on 16 vCPUs (AMD EPYC, Intel Xeon).", "r²SCAN relaxation of the superlattice (120 atoms): 500 s on 16 vCPUs (Intel Xeon)."]}